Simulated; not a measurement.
{"formula": "Ag5Br2F5", "space_group": "P-1", "property": "magnetic ground state among collinear orders", "method": {"name": "r²SCAN", "program": "dft", "known_error": "On insulators without a U in our tests, it told rightly whether a magnet has a net moment or is an antiferromagnet in 124 of 135, missed measured ordered moments by 0.4 μB on average, and gave an order to 9 of 22 that really have none. Its competing phases and elements may have used any of our builds. Put on one zero, their energies agreed within 0.13 meV per atom in nine of ten, but about one magnetic run in fifty ended in another state."}, "notes": ["The moments are spins alone, and a site's is that within a sphere whose radius is about 0.4 of its atom's shortest bond.", "A label such as Ag1 counts that element's sites, in the structure's order."], "caution": "Some of these results are doubtful; see the notes after them.", "values": {"magnetic_order": "antiferromagnetic", "kind_of_order_is_decided_in_this_method": true, "net_moment_μB_per_formula_unit": 0.0, "site_moments_μB": {"Ag1": [0.24, -0.24], "Ag2": [0.04, -0.04], "Ag3": [0.18, -0.18], "F1": [0.1, -0.1], "F2": [0.07, -0.07]}, "list_of_orders": [{"order": "the ground state's order (spins opposed in all of the Ag3–Ag3 pairs at 3.25 Å and all of the Ag1–Ag3 pairs at 4.54 Å)", "energy_meV_per_magnetic_atom": -13.3}, {"order": "spins opposed in none of the Ag3–Ag3 pairs at 3.25 Å and all of the Ag1–Ag3 pairs at 4.54 Å", "energy_meV_per_magnetic_atom": -10.9}, {"order": "parallel spins", "energy_meV_per_magnetic_atom": 0}]}, "structure": {"cell": {"a": 3.681, "b": 5.66, "c": 10.65, "alpha": 102.78, "beta": 100.78, "gamma": 82.27}, "sites": [["Ag", "1a", 0, 0, 0], ["Ag", "2i", 0.1828, 0.4741, 0.8276], ["Ag", "2i", 0.3141, 0.2358, 0.4396], ["Br", "2i", 0.2516, 0.9046, 0.2267], ["F", "1b", 0, 0, 0.5], ["F", "2i", 0.3307, 0.3094, 0.0552], ["F", "2i", 0.328, 0.5352, 0.6196]], "relaxed_in": "r²SCAN", "starting_structure": "a calculated one from the Alexandria database"}, "ground_state": {"method": "r²SCAN", "program": "dft", "energy_above_hull_meV_per_atom": 29}, "notes_on_the_results": {"notes": ["By their coarse meshes of k-points, the list's energies can be several meV off.", "The crystal's relaxation moved far from the starting structure.", "Spins are opposed in all of the Ag3–Ag3 pairs at 3.25 Å and in all at 3.35 Å. The spins form alternating (100) layers, 1.1 to 1.3 Å apart. The pairs that F bridges at over 140° are Ag–F–Ag at 4.29 Å (180°), all parallel.", "This is the lowest state found from 29 collinear starts. The list's distances and energies, per magnetic atom, are from rougher runs with fewer k-points, on one structure close to the final one. With the two compared states relaxed and with the full k-points, this state lies 4.7 meV per magnetic atom below parallel spins. The atoms that count as magnetic here are 3/5 of the Ag.", "In r²SCAN, a gap as narrow as this crystal's is often half the real one, or less."]}}